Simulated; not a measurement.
{"material": "amorphous Si₁O₀.₄₄N₁.₀₄ on GaP", "family": "amorphous insulators on silicon, germanium and other cubic channels", "design": {"channel": "GaP", "host": "Si", "guest": null, "share": 0.4, "nitrogen": 0.7}, "what": "one periodic stack of amorphous Si₁O₀.₄₄N₁.₀₄ and GaP(001), with two interfaces", "formula": "Ga48N70O29P40Si61", "method": "A stack is periodic, with two abrupt interfaces on GaP(001), and has no native oxide, interlayer, hydrogen or fixed charge. Both of the channel's faces end in Ga. The insulator has just enough extra anions to take the electrons of the faces' cut bonds. The insulator was melted and quenched between the faces by the learned potential PET-MAD, with every mass set to 25 u, under restraints that keep the channel whole, its back bonds free of anions, the anions apart and the film unpolarised. Then r²SCAN relaxed it for up to about eight steps at one k-point, with the channel's inner planes held, and lined up the two sides by the potentials at their atoms. The insulator's edges are medians over 5 cells of the glass alone, which PET-MAD quenched and r²SCAN relaxed. They are from PBE0 with 1/ε∞ of exact exchange, in one snapshot of PET-MAD's zero-point and 300 K vibrations. The channel's edges are HSE06's at r²SCAN's lattice, with the valence edge raised as spin–orbit coupling raises r²SCAN's. The code is our DFT code, but for the channel's lattice and spin–orbit shift and the glass's ε∞, which are VASP's.", "check_against_measurements": {"summary": "This method failed its check, against internal photoemission from one group on 12 channels and photoemission from seven groups on silicon. Between channels, a change in the insulator's conduction edge over the channel's valence edge was 0.68 eV off (root mean square), where 0.5 was allowed and predicting no change gives 0.70. A change of insulator was 0.69 eV off for electrons, against 0.64, and 0.87 for holes, against 0.92. Without silica, both were about twice as far off as predicting no change. Against internal photoemission, the conduction edges of insulators other than silica lay 0.5 eV too low on silicon, on average, and 0.5 eV too high on germanium. Barriers for holes were 0.7 eV too high on average, and Al₂O₃'s and HfO₂'s on silicon 0.9 to 2.3 eV too high. Nine of the alloy channels weren't compared, SiGe among them. The channel's gap, which the barrier for electrons subtracts, is unchecked, as are the density, the permittivity and the bonds.", "properties": {}}, "caveats": ["The potential feels no long-range field, and it sets where the ions near the interface end up, and so the interface's dipole. Melting eight pairs again in r²SCAN moved their mean barriers by up to 0.7 eV, and the standard errors leave that out.", "A stack has a gap if r²SCAN gives it over 0.3 eV at its one k-point. The others are averaged in, and the mean is unsound if they are the majority.", "By our own rule, a cell is partly crystallised if its cations' strongest Bragg peak is over half a perfect crystal's. Glassy ones have 0.15 to 0.4 of it, and some lie between.", "The hybrid's gaps of these glasses can miss those of real films by about 2 eV either way. Silica's is 9.9 eV against a measured 8.9 (Afanas'ev and Stesmans, 2000)."], "this_stack": {"electron_barrier_ev": 2.105, "hole_barrier_ev": 1.447, "r2scan_gap_at_one_k_point_ev": 1.69}, "mean_of_all_stacks": {"electron_barrier_ev": 2.337, "hole_barrier_ev": 1.214, "percent_with_a_gap": 70.0}, "partly_crystallised": false, "strongest_bragg_peak_of_the_cations": 0.17, "mean_atom_of_the_channel_faces": {"bonds_to_insulator_anions": 1.875, "bonds_to_insulator_cations": 0.562, "bonds_along_the_face": 0.0, "share_with_under_four_bonds": 0.25}, "largest_force_left_ev_angstrom": 0.15, "quench_ps": 13.8, "structure_from_learned_potential": {"lattice_angstrom": [[10.9, 0.0, 0.0], [0.0, 10.9, 0.0], [0.0, 0.0, 31.882]], "sites_fractional": [["Ga", 0.0007, 0.9845, 0.4214], ["Ga", 0.2437, 0.2242, 0.4195], ["Ga", 0.0066, 0.4983, 0.4371], ["Ga", 0.2402, 0.7539, 0.4255], ["Ga", 0.4904, 0.9844, 0.4263], ["Ga", 0.81, 0.2827, 0.429], ["Ga", 0.4975, 0.4972, 0.4438], ["Ga", 0.7987, 0.7727, 0.4165], ["P", 0.1224, 0.3739, 0.3858], ["P", 0.3823, 0.1156, 0.3814], ["P", 0.1245, 0.8673, 0.3777], ["P", 0.376, 0.6168, 0.3921], ["P", 0.6245, 0.3732, 0.3926], ["P", 0.8747, 0.1221, 0.3835], ["P", 0.6242, 0.8642, 0.3857], ["P", 0.8938, 0.6146, 0.3826], ["Ga", 0.9984, 0.25, 0.3413], ["Ga", 0.2488, 0.9973, 0.3396], ["Ga", 0.0002, 0.746, 0.3382], ["Ga", 0.2503, 0.4993, 0.3439], ["Ga", 0.508, 0.2561, 0.3434], ["Ga", 0.7454, 0.0001, 0.3421], ["Ga", 0.495, 0.7415, 0.3435], ["Ga", 0.7459, 0.4953, 0.3444], ["P", 0.125, 0.125, 0.2992], ["P", 0.375, 0.375, 0.2992], ["P", 0.125, 0.625, 0.2992], ["P", 0.375, 0.875, 0.2992], ["P", 0.625, 0.125, 0.2992], ["P", 0.875, 0.375, 0.2992], ["P", 0.625, 0.625, 0.2992], ["P", 0.875, 0.875, 0.2992], ["Ga", 0.0, 0.0, 0.2564], ["Ga", 0.25, 0.25, 0.2564], ["Ga", 0.0, 0.5, 0.2564], ["Ga", 0.25, 0.75, 0.2564], ["Ga", 0.5, 0.0, 0.2564], ["Ga", 0.75, 0.25, 0.2564], ["Ga", 0.5, 0.5, 0.2564], ["Ga", 0.75, 0.75, 0.2564], ["P", 0.125, 0.375, 0.2137], ["P", 0.375, 0.125, 0.2137], ["P", 0.125, 0.875, 0.2137], ["P", 0.375, 0.625, 0.2137], ["P", 0.625, 0.375, 0.2137], ["P", 0.875, 0.125, 0.2137], ["P", 0.625, 0.875, 0.2137], ["P", 0.875, 0.625, 0.2137], ["Ga", 0.0, 0.25, 0.1709], ["Ga", 0.25, 0.0, 0.1709], ["Ga", 0.0, 0.75, 0.1709], ["Ga", 0.25, 0.5, 0.1709], ["Ga", 0.5, 0.25, 0.1709], ["Ga", 0.75, 0.0, 0.1709], ["Ga", 0.5, 0.75, 0.1709], ["Ga", 0.75, 0.5, 0.1709], ["P", 0.125, 0.125, 0.1282], ["P", 0.375, 0.375, 0.1282], ["P", 0.125, 0.625, 0.1282], ["P", 0.375, 0.875, 0.1282], ["P", 0.625, 0.125, 0.1282], ["P", 0.875, 0.375, 0.1282], ["P", 0.625, 0.625, 0.1282], ["P", 0.875, 0.875, 0.1282], ["Ga", 0.9987, 0.002, 0.0832], ["Ga", 0.2536, 0.2461, 0.0867], ["Ga", 0.0049, 0.4969, 0.0874], ["Ga", 0.2452, 0.7576, 0.0843], ["Ga", 0.5029, 0.996, 0.0814], ["Ga", 0.7567, 0.2438, 0.0875], ["Ga", 0.4848, 0.5139, 0.0868], ["Ga", 0.7372, 0.7676, 0.0854], ["P", 0.1393, 0.3772, 0.0427], ["P", 0.3631, 0.1226, 0.0396], ["P", 0.1093, 0.866, 0.0394], ["P", 0.3771, 0.6482, 0.037], ["P", 0.6052, 0.3624, 0.0566], ["P", 0.8941, 0.1488, 0.0393], ["P", 0.6379, 0.8945, 0.0337], ["P", 0.8765, 0.6332, 0.0525], ["Ga", 0.0365, 0.2692, 0.9914], ["Ga", 0.236, 0.9902, 0.9999], ["Ga", 0.9502, 0.7334, 0.9923], ["Ga", 0.2216, 0.5394, 0.0056], ["Ga", 0.4841, 0.2679, 0.0046], ["Ga", 0.7534, 0.1071, 0.9872], ["Ga", 0.5514, 0.7357, 0.9903], ["Ga", 0.7231, 0.5103, 0.0301], ["N", 0.2611, 0.6264, 0.8534], ["Si", 0.5856, 0.7601, 0.7988], ["N", 0.6178, 0.6081, 0.7948], ["N", 0.6008, 0.1004, 0.7372], ["N", 0.2307, 0.3962, 0.5496], ["Si", 0.7571, 0.3998, 0.5684], ["N", 0.8568, 0.3037, 0.5405], ["Si", 0.9239, 0.3732, 0.4979], ["Si", 0.2941, 0.037, 0.6346], ["Si", 0.833, 0.9985, 0.6226], ["N", 0.1522, 0.8418, 0.8781], ["N", 0.5911, 0.7131, 0.9286], ["Si", 0.701, 0.2362, 0.6377], ["O", 0.2749, 0.9124, 0.6662], ["O", 0.2554, 0.4972, 0.9305], ["O", 0.8162, 0.2586, 0.7943], ["Si", 0.0448, 0.1859, 0.7596], ["O", 0.2682, 0.733, 0.935], ["Si", 0.4279, 0.8597, 0.6448], ["Si", 0.3543, 0.5173, 0.8334], ["Si", 0.8608, 0.8053, 0.4946], ["Si", 0.1245, 0.513, 0.5416], ["Si", 0.5395, 0.3178, 0.8504], ["Si", 0.5436, 0.9637, 0.7329], ["O", 0.0717, 0.5935, 0.9813], ["N", 0.8379, 0.5458, 0.8522], ["N", 0.0246, 0.4549, 0.6712], ["O", 0.0018, 0.8524, 0.9533], ["Si", 0.7042, 0.1042, 0.8969], ["N", 0.6419, 0.8185, 0.8447], ["Si", 0.877, 0.1647, 0.6934], ["Si", 0.0847, 0.0253, 0.5625], ["N", 0.5943, 0.2248, 0.8905], ["O", 0.1513, 0.2563, 0.7054], ["Si", 0.1696, 0.7518, 0.8334], ["N", 0.6963, 0.9177, 0.6102], ["O", 0.7325, 0.8627, 0.5118], ["N", 0.6673, 0.4008, 0.8387], ["N", 0.0515, 0.1457, 0.53], ["N", 0.5193, 0.8698, 0.6858], ["N", 0.329, 0.132, 0.6744], ["Si", 0.8759, 0.1809, 0.8324], ["Si", 0.5787, 0.0157, 0.595], ["N", 0.1341, 0.0601, 0.4513], ["Si", 0.7788, 0.4102, 0.8768], ["O", 0.9766, 0.2186, 0.6615], ["Si", 0.1038, 0.3972, 0.7141], ["Si", 0.9329, 0.2425, 0.9219], ["Si", 0.2422, 0.7632, 0.6742], ["N", 0.8196, 0.4375, 0.4625], ["N", 0.567, 0.0611, 0.4706], ["N", 0.3688, 0.4891, 0.7816], ["Si", 0.2285, 0.9672, 0.4827], ["N", 0.8978, 0.8785, 0.4501], ["N", 0.7933, 0.5381, 0.5423], ["O", 0.7052, 0.719, 0.674], ["N", 0.6219, 0.83, 0.7523], ["N", 0.0395, 0.4831, 0.497], ["N", 0.6683, 0.9526, 0.9071], ["N", 0.8919, 0.8063, 0.873], ["Si", 0.6356, 0.241, 0.7224], ["Si", 0.9004, 0.6312, 0.5657], ["Si", 0.591, 0.7448, 0.7066], ["N", 0.3561, 0.7295, 0.6314], ["N", 0.5583, 0.0021, 0.5433], ["N", 0.5195, 0.5999, 0.7167], ["Si", 0.6272, 0.5201, 0.7479], ["Si", 0.2826, 0.8712, 0.9114], ["N", 0.7879, 0.4968, 0.7617], ["Si", 0.3114, 0.6297, 0.5909], ["O", 0.4359, 0.5912, 0.5644], ["N", 0.8489, 0.6294, 0.9508], ["O", 0.2845, 0.2565, 0.9238], ["Si", 0.1422, 0.5586, 0.6621], ["N", 0.0645, 0.1695, 0.939], ["N", 0.6133, 0.1743, 0.5974], ["N", 0.8082, 0.3515, 0.6188], ["N", 0.789, 0.0607, 0.851], ["N", 0.628, 0.584, 0.9924], ["Si", 0.7727, 0.7919, 0.6359], ["N", 0.3843, 0.3045, 0.6172], ["Si", 0.1628, 0.1126, 0.8202], ["Si", 0.4436, 0.3464, 0.7676], ["N", 0.2261, 0.2678, 0.4754], ["Si", 0.2026, 0.1319, 0.9157], ["N", 0.2234, 0.5042, 0.7095], ["O", 0.4327, 0.7585, 0.8001], ["N", 0.9582, 0.3803, 0.9503], ["N", 0.4328, 0.9856, 0.6143], ["N", 0.5866, 0.3713, 0.7511], ["N", 0.0447, 0.6275, 0.9025], ["N", 0.4145, 0.4189, 0.8691], ["Si", 0.5688, 0.8332, 0.8951], ["Si", 0.2099, 0.6223, 0.906], ["O", 0.0399, 0.6856, 0.8205], ["O", 0.1378, 0.7265, 0.4708], ["O", 0.8294, 0.6874, 0.6057], ["N", 0.469, 0.3762, 0.9556], ["Si", 0.2709, 0.1818, 0.722], ["O", 0.0106, 0.5326, 0.5776], ["Si", 0.0168, 0.8121, 0.9061], ["Si", 0.6941, 0.5941, 0.9447], ["Si", 0.9704, 0.5346, 0.9463], ["O", 0.8876, 0.8824, 0.6493], ["Si", 0.9409, 0.6571, 0.8582], ["N", 0.9656, 0.2612, 0.4624], ["N", 0.0104, 0.3452, 0.7548], ["N", 0.6225, 0.2087, 0.9771], ["Si", 0.3507, 0.578, 0.7317], ["N", 0.3091, 0.7318, 0.7249], ["O", 0.8046, 0.6793, 0.471], ["Si", 0.6724, 0.9985, 0.5072], ["O", 0.329, 0.0486, 0.5055], ["N", 0.2264, 0.1016, 0.8647], ["Si", 0.3194, 0.331, 0.511], ["N", 0.7018, 0.4407, 0.923], ["O", 0.4204, 0.868, 0.8912], ["O", 0.1028, 0.3136, 0.6099], ["N", 0.4088, 0.4435, 0.492], ["N", 0.5826, 0.2731, 0.6717], ["Si", 0.7453, 0.553, 0.4908], ["O", 0.2167, 0.8371, 0.7955], ["O", 0.3237, 0.8845, 0.4525], ["O", 0.4004, 0.9565, 0.7539], ["N", 0.5957, 0.4023, 0.5622], ["N", 0.7898, 0.2773, 0.7149], ["N", 0.9292, 0.0418, 0.5822], ["Si", 0.896, 0.1493, 0.5421], ["O", 0.9602, 0.0978, 0.7292], ["N", 0.9573, 0.7449, 0.5323], ["N", 0.2573, 0.9974, 0.9419], ["N", 0.8148, 0.1443, 0.9331], ["Si", 0.0921, 0.1875, 0.4809], ["N", 0.1447, 0.9125, 0.5267], ["Si", 0.7338, 0.5216, 0.8125], ["N", 0.4278, 0.2309, 0.5352], ["Si", 0.1158, 0.7583, 0.5209], ["Si", 0.5086, 0.5071, 0.5289], ["N", 0.2406, 0.5174, 0.6215], ["N", 0.1998, 0.6549, 0.5498], ["N", 0.5945, 0.571, 0.4888], ["Si", 0.5049, 0.2796, 0.5788], ["N", 0.3819, 0.2895, 0.7234], ["N", 0.1997, 0.1361, 0.7681], ["Si", 0.3411, 0.8264, 0.7667], ["Si", 0.3574, 0.3837, 0.9202], ["Si", 0.4272, 0.2592, 0.669], ["N", 0.11, 0.7061, 0.6633], ["O", 0.1834, 0.0451, 0.6012], ["Si", 0.7645, 0.9063, 0.864], ["Si", 0.2408, 0.3712, 0.6023], ["N", 0.8864, 0.2918, 0.8727], ["N", 0.0134, 0.1392, 0.8112], ["Si", 0.9736, 0.3453, 0.6359], ["N", 0.7797, 0.108, 0.6562], ["Si", 0.4665, 0.0926, 0.5134], ["Si", 0.8523, 0.3544, 0.7563], ["O", 0.4599, 0.2638, 0.8104], ["O", 0.7896, 0.0905, 0.5117], ["Si", 0.6063, 0.315, 0.9378]]}, "structure_after_r2scan": {"lattice_angstrom": [[10.9, 0.0, 0.0], [0.0, 10.9, 0.0], [0.0, 0.0, 31.882]], "sites_fractional": [["Ga", 0.0013, 0.9842, 0.4217], ["Ga", 0.2412, 0.2212, 0.4196], ["Ga", 0.0079, 0.5016, 0.4363], ["Ga", 0.2422, 0.754, 0.4255], ["Ga", 0.4874, 0.9832, 0.4266], ["Ga", 0.8074, 0.281, 0.4296], ["Ga", 0.4983, 0.4966, 0.4439], ["Ga", 0.7964, 0.7739, 0.4165], ["P", 0.1221, 0.3732, 0.3856], ["P", 0.3819, 0.1157, 0.3815], ["P", 0.1249, 0.8666, 0.3777], ["P", 0.3768, 0.6161, 0.3921], ["P", 0.6247, 0.3724, 0.3927], ["P", 0.8752, 0.1221, 0.3837], ["P", 0.6229, 0.8648, 0.3856], ["P", 0.893, 0.6163, 0.3827], ["Ga", 0.9978, 0.2497, 0.3413], ["Ga", 0.2489, 0.9974, 0.3397], ["Ga", 0.0, 0.7458, 0.3382], ["Ga", 0.2503, 0.4988, 0.3439], ["Ga", 0.5076, 0.2559, 0.3435], ["Ga", 0.7458, 0.0002, 0.3422], ["Ga", 0.4947, 0.7413, 0.3435], ["Ga", 0.7457, 0.4951, 0.3446], ["P", 0.125, 0.125, 0.2992], ["P", 0.375, 0.375, 0.2992], ["P", 0.125, 0.625, 0.2992], ["P", 0.375, 0.875, 0.2992], ["P", 0.625, 0.125, 0.2992], ["P", 0.875, 0.375, 0.2992], ["P", 0.625, 0.625, 0.2992], ["P", 0.875, 0.875, 0.2992], ["Ga", 0.0, 0.0, 0.2564], ["Ga", 0.25, 0.25, 0.2564], ["Ga", 0.0, 0.5, 0.2564], ["Ga", 0.25, 0.75, 0.2564], ["Ga", 0.5, 0.0, 0.2564], ["Ga", 0.75, 0.25, 0.2564], ["Ga", 0.5, 0.5, 0.2564], ["Ga", 0.75, 0.75, 0.2564], ["P", 0.125, 0.375, 0.2137], ["P", 0.375, 0.125, 0.2137], ["P", 0.125, 0.875, 0.2137], ["P", 0.375, 0.625, 0.2137], ["P", 0.625, 0.375, 0.2137], ["P", 0.875, 0.125, 0.2137], ["P", 0.625, 0.875, 0.2137], ["P", 0.875, 0.625, 0.2137], ["Ga", 0.0, 0.25, 0.1709], ["Ga", 0.25, 0.0, 0.1709], ["Ga", 0.0, 0.75, 0.1709], ["Ga", 0.25, 0.5, 0.1709], ["Ga", 0.5, 0.25, 0.1709], ["Ga", 0.75, 0.0, 0.1709], ["Ga", 0.5, 0.75, 0.1709], ["Ga", 0.75, 0.5, 0.1709], ["P", 0.125, 0.125, 0.1282], ["P", 0.375, 0.375, 0.1282], ["P", 0.125, 0.625, 0.1282], ["P", 0.375, 0.875, 0.1282], ["P", 0.625, 0.125, 0.1282], ["P", 0.875, 0.375, 0.1282], ["P", 0.625, 0.625, 0.1282], ["P", 0.875, 0.875, 0.1282], ["Ga", 0.9988, 0.0021, 0.0831], ["Ga", 0.2537, 0.2456, 0.0867], ["Ga", 0.0049, 0.4974, 0.0874], ["Ga", 0.2459, 0.7562, 0.0841], ["Ga", 0.5036, 0.996, 0.0812], ["Ga", 0.757, 0.2433, 0.0873], ["Ga", 0.4861, 0.5135, 0.0867], ["Ga", 0.7377, 0.767, 0.0851], ["P", 0.1398, 0.378, 0.0433], ["P", 0.3625, 0.1219, 0.0396], ["P", 0.108, 0.8644, 0.0394], ["P", 0.3792, 0.6485, 0.037], ["P", 0.6052, 0.3613, 0.0563], ["P", 0.8946, 0.1482, 0.0392], ["P", 0.6401, 0.8968, 0.0328], ["P", 0.8763, 0.6321, 0.0522], ["Ga", 0.037, 0.2704, 0.9918], ["Ga", 0.2343, 0.9896, 0.9995], ["Ga", 0.9536, 0.7349, 0.9929], ["Ga", 0.2218, 0.5403, 0.0061], ["Ga", 0.4839, 0.2661, 0.0043], ["Ga", 0.7531, 0.1047, 0.9872], ["Ga", 0.5527, 0.7364, 0.9899], ["Ga", 0.7237, 0.5085, 0.0296], ["N", 0.2609, 0.6264, 0.8533], ["Si", 0.5849, 0.7596, 0.7988], ["N", 0.6164, 0.6078, 0.7954], ["N", 0.5986, 0.0992, 0.7365], ["N", 0.2307, 0.397, 0.5494], ["Si", 0.7571, 0.3998, 0.568], ["N", 0.8562, 0.3046, 0.5398], ["Si", 0.9235, 0.3736, 0.4969], ["Si", 0.2924, 0.0351, 0.6344], ["Si", 0.8313, 0.9986, 0.6222], ["N", 0.153, 0.8405, 0.8782], ["N", 0.5945, 0.7141, 0.9285], ["Si", 0.6996, 0.2363, 0.6372], ["O", 0.2721, 0.9115, 0.6662], ["O", 0.2549, 0.4961, 0.9299], ["O", 0.8149, 0.2587, 0.7945], ["Si", 0.0446, 0.1856, 0.7589], ["O", 0.2688, 0.7323, 0.9351], ["Si", 0.4286, 0.8584, 0.6442], ["Si", 0.3564, 0.519, 0.833], ["Si", 0.8604, 0.8052, 0.4945], ["Si", 0.1243, 0.5137, 0.541], ["Si", 0.5396, 0.3183, 0.8503], ["Si", 0.542, 0.9623, 0.7325], ["O", 0.073, 0.5939, 0.9821], ["N", 0.8382, 0.5456, 0.8523], ["N", 0.024, 0.4544, 0.6708], ["O", 0.0018, 0.8533, 0.9529], ["Si", 0.7053, 0.105, 0.897], ["N", 0.6418, 0.8197, 0.8445], ["Si", 0.8753, 0.1647, 0.693], ["Si", 0.0829, 0.025, 0.5622], ["N", 0.5956, 0.2252, 0.8904], ["O", 0.1493, 0.2564, 0.7058], ["Si", 0.1693, 0.7515, 0.8332], ["N", 0.6949, 0.9174, 0.61], ["O", 0.7314, 0.8626, 0.5116], ["N", 0.6673, 0.4017, 0.8393], ["N", 0.0501, 0.1449, 0.5297], ["N", 0.5185, 0.8685, 0.6855], ["N", 0.3261, 0.1324, 0.6736], ["Si", 0.8765, 0.1822, 0.8324], ["Si", 0.5771, 0.0159, 0.5946], ["N", 0.135, 0.0615, 0.4509], ["Si", 0.7791, 0.4096, 0.8772], ["O", 0.9757, 0.2194, 0.6617], ["Si", 0.1011, 0.3973, 0.7141], ["Si", 0.9342, 0.2431, 0.9222], ["Si", 0.2427, 0.7621, 0.6739], ["N", 0.8181, 0.438, 0.4621], ["N", 0.5666, 0.0613, 0.4702], ["N", 0.3687, 0.4883, 0.7811], ["Si", 0.2287, 0.9678, 0.4823], ["N", 0.8968, 0.8787, 0.4499], ["N", 0.7928, 0.5389, 0.5421], ["O", 0.7051, 0.7194, 0.6738], ["N", 0.6202, 0.8291, 0.7522], ["N", 0.0388, 0.4844, 0.4964], ["N", 0.6679, 0.9536, 0.9069], ["N", 0.8924, 0.8061, 0.8729], ["Si", 0.6345, 0.24, 0.7222], ["Si", 0.9003, 0.6315, 0.5653], ["Si", 0.5908, 0.7441, 0.7065], ["N", 0.3558, 0.7287, 0.6312], ["N", 0.5571, 0.0028, 0.543], ["N", 0.52, 0.6001, 0.7171], ["Si", 0.6255, 0.5188, 0.7485], ["Si", 0.2828, 0.8706, 0.9111], ["N", 0.7853, 0.4959, 0.762], ["Si", 0.3106, 0.6292, 0.5907], ["O", 0.4351, 0.5901, 0.5642], ["N", 0.8498, 0.6281, 0.9525], ["O", 0.2858, 0.2562, 0.9227], ["Si", 0.1414, 0.5584, 0.662], ["N", 0.0667, 0.1708, 0.9397], ["N", 0.6117, 0.1742, 0.597], ["N", 0.8077, 0.3512, 0.6184], ["N", 0.7914, 0.061, 0.8513], ["N", 0.6267, 0.5841, 0.9927], ["Si", 0.7719, 0.7919, 0.6354], ["N", 0.3834, 0.3042, 0.6169], ["Si", 0.163, 0.1132, 0.8198], ["Si", 0.4427, 0.3452, 0.7674], ["N", 0.2244, 0.2693, 0.4752], ["Si", 0.2036, 0.1313, 0.9155], ["N", 0.2207, 0.5035, 0.71], ["O", 0.4321, 0.7581, 0.8001], ["N", 0.9598, 0.3813, 0.9509], ["N", 0.4311, 0.9845, 0.6141], ["N", 0.5853, 0.3699, 0.7506], ["N", 0.0447, 0.6275, 0.9028], ["N", 0.4162, 0.4199, 0.869], ["Si", 0.5694, 0.8334, 0.8949], ["Si", 0.2102, 0.6221, 0.9058], ["O", 0.0401, 0.6842, 0.8206], ["O", 0.1394, 0.7283, 0.4707], ["O", 0.8291, 0.6871, 0.6055], ["N", 0.4693, 0.3753, 0.9555], ["Si", 0.2695, 0.1812, 0.7213], ["O", 0.0101, 0.533, 0.5771], ["Si", 0.0175, 0.8126, 0.9059], ["Si", 0.6954, 0.5938, 0.9452], ["Si", 0.972, 0.5355, 0.9468], ["O", 0.8865, 0.8826, 0.6488], ["Si", 0.9412, 0.6567, 0.8582], ["N", 0.9635, 0.2588, 0.4623], ["N", 0.0088, 0.3451, 0.755], ["N", 0.6228, 0.207, 0.9771], ["Si", 0.3501, 0.5764, 0.7316], ["N", 0.3089, 0.73, 0.7247], ["O", 0.8048, 0.6792, 0.4709], ["Si", 0.6711, 0.9981, 0.5069], ["O", 0.3288, 0.0495, 0.5049], ["N", 0.2241, 0.0985, 0.8646], ["Si", 0.3186, 0.3315, 0.5107], ["N", 0.703, 0.44, 0.9237], ["O", 0.421, 0.8667, 0.8914], ["O", 0.1011, 0.3141, 0.6093], ["N", 0.4088, 0.4436, 0.4917], ["N", 0.5812, 0.2715, 0.6715], ["Si", 0.7454, 0.5529, 0.4906], ["O", 0.2161, 0.836, 0.7952], ["O", 0.3244, 0.8868, 0.4516], ["O", 0.399, 0.9554, 0.7534], ["N", 0.5955, 0.4026, 0.5618], ["N", 0.7886, 0.2765, 0.715], ["N", 0.9276, 0.0424, 0.5818], ["Si", 0.8946, 0.1503, 0.5416], ["O", 0.9585, 0.0976, 0.729], ["N", 0.9576, 0.7452, 0.532], ["N", 0.2581, 0.9968, 0.9418], ["N", 0.8159, 0.145, 0.9335], ["Si", 0.0911, 0.1878, 0.481], ["N", 0.1443, 0.9135, 0.5262], ["Si", 0.7332, 0.522, 0.8128], ["N", 0.4267, 0.2312, 0.535], ["Si", 0.1164, 0.7592, 0.5207], ["Si", 0.5087, 0.5072, 0.5287], ["N", 0.2399, 0.5171, 0.6213], ["N", 0.1997, 0.6555, 0.5497], ["N", 0.5947, 0.5713, 0.4887], ["Si", 0.5041, 0.2803, 0.5785], ["N", 0.3807, 0.2878, 0.7233], ["N", 0.1987, 0.1341, 0.7674], ["Si", 0.3405, 0.8249, 0.7664], ["Si", 0.358, 0.3837, 0.9197], ["Si", 0.4262, 0.2584, 0.6686], ["N", 0.1102, 0.706, 0.6628], ["O", 0.181, 0.0432, 0.6012], ["Si", 0.7649, 0.9066, 0.8639], ["Si", 0.2397, 0.3713, 0.6019], ["N", 0.8871, 0.2914, 0.8729], ["N", 0.0141, 0.1415, 0.811], ["Si", 0.9724, 0.3451, 0.6355], ["N", 0.7787, 0.1085, 0.6558], ["Si", 0.4661, 0.0939, 0.513], ["Si", 0.8506, 0.3541, 0.7564], ["O", 0.4602, 0.264, 0.8103], ["O", 0.7879, 0.0909, 0.5116], ["Si", 0.6071, 0.314, 0.938]]}, "definitions": "The barrier for holes is the channel's valence edge less the insulator's, and that for electrons is the insulator's conduction edge less the channel's. By our own rule, the glass's valence edge passes over one filled level for every 20 anions, which in oxides usually puts it 0.2 to 0.7 eV under the highest, and with nitrogen can put it further. Its conduction edge passes over up to as many empty levels that are spread over fewer than ten atoms.", "run_times": ["r²SCAN and HSE06 on the channel's crystal in our DFT code (8 atoms): 15 s on 16 vCPUs (AMD EPYC).", "melt, quench and vibrations of the glass with PET-MAD, 6 runs (129 atoms): 2,822 to 3,154 s each on 4 vCPUs (AMD EPYC).", "r²SCAN relaxation of the glass in our DFT code, 5 runs (129 atoms): 83 to 142 s each on 16 vCPUs (AMD EPYC, Intel Xeon).", "levels of the glass in our DFT code, once with HSE06 and twice with dielectric-dependent PBE0, 5 runs (129 atoms): 141 to 441 s each on 16 vCPUs (AMD EPYC, Intel Xeon).", "r²SCAN relaxation of the glass in our DFT code, with no result: 363 s on 16 vCPUs (Intel Xeon).", "melt and quench of the insulator on the channel with PET-MAD, 10 runs (248 atoms): 1,281 to 1,720 s each on 16 vCPUs (AMD EPYC).", "r²SCAN relaxation of the stack in our DFT code, 10 runs (248 atoms): 133 to 294 s each on 16 vCPUs (AMD EPYC, Intel Xeon)."]}